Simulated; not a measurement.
{"material": "Pb(111) on NaTaO₃(001) (orthorhombic perovskite structure)", "family": "metal films on oxides and halides", "design": {"metal": "Pb(111)", "substrate": "NaTaO3(001)"}, "interface": "Pb(111) on NaTaO₃(001) (orthorhombic perovskite structure)", "metal_structure": "fcc", "model": "A clean film on a clean face, at 0 K. It is strained to a common cell with at least six of its atoms to a layer, and never to a smaller one or a multiple of that, even where the two lattices match, so it usually meets the face at many different sites. The work of adhesion is the work to part them, or twice the metal's surface energy if that is less. The contact angle follows from it by the Young–Dupré equation.", "method": "r²SCAN+rVV10 with PAW at 450 eV, in the DFT code. The learned potential PET-MAD searched for the face's reconstruction and the film's placing, and DFT relaxed the lowest that it found, with the ceramic's lower half held and the film's outer layers rigid. There is no dipole correction. Each material's crystal and surface energy, and an insulator's band edges, were calculated once beforehand, and aren't among this design's timed runs.", "check_against_measurements": {"summary": "The work of adhesion was compared with published wetting, mostly read at second hand (Harding 1970, Ogino 1973, Li 1992, Gladkikh 2015, and others). Nearly all is of liquid drops, whose works were divided by 0.78, the median ratio of the liquids' measured tensions to the calculated surface energies. On 46 pairs, changes were 0.73 J/m² off, against 0.84 for predicting none, but changes of substrate alone were no better than predicting none, and Fe, Co and Ni on silica came out about 1 J/m² too low. So the least change is supported only for a change of metal. A single contact angle, fitted to all pairs, does better, at 0.60. Pairs that reacted in the laboratory were left out, though some are allowed here, such as Ti on MgO. The angle was not scored, and the height and the barrier are unchecked. Three pairs that were found later, on Y₂O₃ and BaTiO₃, were missed by 0.4 to 0.6 J/m², and leave those figures nearly as they are. Only 16 of the listed crystals were compared, so the rest are unchecked, as are films of Sb, Bi and compounds.", "properties": {"work of adhesion": {"bar": "missed, with an error in a change of 0.73 J/m² where at most 0.45 was allowed, and 73% of signs right where 80% were needed", "least_change_taken_as_resolved": "0.8 J/m²"}}, "failed": {"a work of adhesion's change between two substrates": "an error in a change of 0.68 J/m², against a bar of 0.45 and 0.60 for predicting no change"}}, "known_limit": "The work to part is the strained film's, while the metal's surface energy is the unstrained one. The contact angle, the cap on the work of adhesion and any interface energy therefore mix the two, and may be biased where the strain changes the film's area by over 5%, as it does in this cell. The size of that bias wasn't calculated.", "warnings": ["To fit the cell, the film is strained by over 7% in one direction, far more than a thick film would hold. The work to part is that strained film's, while the metal's surface energy, which sets the contact angle and caps the work of adhesion, is the unstrained one.", "A barrier below about 1 eV may be no barrier at all, since r²SCAN's Fermi level stops near its own conduction edge, which lies up to 0.8 eV below HSE06's.", "There is no Hubbard U, and no spin unless the metal is a magnet, so electrons that pass to the oxide's cations are poorly described."], "work_of_adhesion_J_per_m2": 0.39, "work_to_part_J_per_m2": 0.39, "work_to_part_before_sides_relax_J_per_m2": 0.42, "work_to_part_by_PET_MAD_J_per_m2": 0.21, "given_back_as_sides_relax_J_per_m2": {"film": 0.01, "ceramic": 0.02}, "contact_angle_degrees": 99, "metal_surface_energy_J_per_m2": 0.47, "ceramic_surface_energy_mean_of_both_faces_J_per_m2": 1.4, "first_layer_above_highest_ceramic_atom_angstrom": 2.61, "first_layer_to_nearest_ceramic_atom": {"Pb–O": {"least_angstrom": 2.73, "mean_angstrom": 3.19, "film_atoms": 11, "film_atoms_near_the_least": 6, "near_means_within_angstrom": 0.35}, "Pb–Na": {"least_angstrom": 3.41, "mean_angstrom": 3.83, "film_atoms": 11, "film_atoms_near_the_least": 5, "near_means_within_angstrom": 0.35}, "Pb–Ta": {"least_angstrom": 3.73, "mean_angstrom": 4.14, "film_atoms": 11, "film_atoms_near_the_least": 5, "near_means_within_angstrom": 0.35}}, "in_the_top_angstrom_of_a_cell_of_the_bare_face": "4 O and 2 Na", "area_angstrom2": 127.8, "film_principal_strains": [0.0783, 0.0142], "angle_as_laid_between_film_shortest_in_plane_bond_and_face_shortest_repeat_degrees": 11.4, "k_mesh": [3, 2, 1], "electron_barrier_with_HSE06_edges_eV": 0.2, "ceramic_HSE06_gap_on_its_mesh_eV": 4.28, "barrier_range_over_the_middle_atoms_eV": 0.42, "barrier_definition": "The bulk's HSE06 conduction edge, lined up on the electrostatic potential at the slab's middle atoms, less the slab's r²SCAN+rVV10 Fermi level. The range is the span of those atoms' line-ups. That span is between single sites of a thin, relaxed slab, and isn't the mean's error. In 173 test designs the innermost atoms alone moved the mean by at most about 0.25 eV.", "bulk_HSE06_and_r2SCAN_edges_seconds_on_16_CPUs": 293, "crystals": ["NaTaO₃ is indexed in Pnma, with a = 5.504 Å, b = 7.742 Å, c = 5.435 Å, as DFT relaxed it. It started from the Crystallography Open Database's entry 2310716, which PET-MAD relaxed first."], "structure_relaxed_by_PET_MAD": {"cell_angstrom": [[5.504, 7.742, 0.0], [-11.008, 7.742, 0.0], [0.0, 0.0, 32.262]], "elements": ["O", "O", "O", "O", "O", "O", "O", "O", "O", "Na", "Na", "Na", "Ta", "Ta", "Ta", "Ta", "Ta", "Ta", "Na", "Na", "Na", "O", "O", "O", "O", "O", "O", "O", "O", "O", "O", "O", "O", "O", "O", "O", "O", "O", "O", "Na", "Na", "Na", "Ta", "Ta", "Ta", "Ta", "Ta", "Ta", "Na", "Na", "Na", "O", "O", "O", "O", "O", "O", "O", "O", "O", "O", "O", "O", "O", "O", "O", "O", "O", "O", "Na", "Na", "Na", "Ta", "Ta", "Ta", "Ta", "Ta", "Ta", "Na", "Na", "Na", "O", "O", "O", "O", "O", "O", "O", "O", "O", "O", "O", "O", "O", "O", "O", "O", "O", "O", "Na", "Na", "Na", "Ta", "Ta", "Ta", "Ta", "Ta", "Ta", "Na", "Na", "Na", "O", "O", "O", "O", "O", "O", "O", "O", "O", "Pb", "Pb", "Pb", "Pb", "Pb", "Pb", "Pb", "Pb", "Pb", "Pb", "Pb", "Pb", "Pb", "Pb", "Pb", "Pb", "Pb", "Pb", "Pb", "Pb", "Pb", "Pb", "Pb", "Pb", "Pb", "Pb", "Pb", "Pb", "Pb", "Pb", "Pb", "Pb", "Pb", "Pb", "Pb", "Pb", "Pb", "Pb", "Pb", "Pb", "Pb", "Pb", "Pb", "Pb"], "positions_angstrom": [[-3.833, 11.549, 5.5], [1.671, 3.806, 5.5], [-3.833, 3.806, 5.5], [-3.833, 7.81, 5.5], [-9.337, 7.81, 5.5], [1.671, 7.81, 5.5], [-5.712, 13.551, 6.092], [-0.208, 5.808, 6.092], [-5.712, 5.808, 6.092], [-2.622, 9.679, 6.284], [-8.126, 9.679, 6.284], [-2.622, 1.936, 6.284], [-5.284, 7.708, 6.546], [-10.788, 7.708, 6.546], [0.219, 7.708, 6.546], [-5.284, 11.651, 6.546], [0.219, 3.908, 6.546], [-5.284, 3.908, 6.546], [-8.124, 5.808, 6.002], [2.884, 5.808, 6.002], [-2.62, 5.808, 6.002], [-0.23, 9.679, 6.453], [-5.733, 9.679, 6.453], [-0.23, 1.937, 6.453], [-1.692, 11.791, 7.518], [-7.195, 11.791, 7.518], [-1.692, 4.049, 7.518], [-7.195, 7.566, 7.518], [3.812, 7.566, 7.518], [-1.692, 7.566, 7.518], [-4.457, 11.825, 8.182], [1.047, 4.083, 8.182], [-4.457, 4.083, 8.182], [-9.961, 7.533, 8.182], [1.047, 7.533, 8.182], [-4.457, 7.533, 8.182], [-2.891, 9.679, 8.829], [-8.395, 9.679, 8.829], [2.613, 9.679, 8.829], [-5.512, 5.808, 9.321], [-5.512, 13.55, 9.321], [-0.009, 5.808, 9.321], [-2.607, 7.759, 9.145], [-8.111, 7.759, 9.145], [2.897, 7.759, 9.145], [-2.607, 11.598, 9.145], [-8.111, 11.598, 9.145], [-2.607, 3.856, 9.145], [-5.249, 9.679, 9.333], [0.255, 1.936, 9.333], [0.255, 9.679, 9.333], [-8.199, 5.807, 9.508], [2.808, 5.807, 9.508], [-2.695, 5.807, 9.508], [-1.162, 11.324, 10.346], [-6.666, 11.324, 10.346], [-1.162, 3.581, 10.346], [-1.162, 8.032, 10.346], [-6.666, 8.032, 10.346], [4.342, 8.032, 10.346], [-3.907, 11.394, 10.869], [1.601, 3.65, 10.872], [-3.908, 3.649, 10.87], [-3.905, 7.964, 10.874], [-9.412, 7.968, 10.868], [1.6, 7.965, 10.87], [-5.528, 13.552, 11.677], [-0.027, 5.806, 11.669], [-5.527, 5.809, 11.677], [-2.533, 9.677, 11.812], [-8.035, 9.685, 11.813], [-2.53, 1.931, 11.806], [-5.403, 7.759, 11.99], [-10.911, 7.763, 11.99], [0.109, 7.754, 11.998], [-5.4, 11.604, 11.997], [0.108, 3.861, 11.996], [-5.409, 3.854, 11.987], [-2.771, 13.55, 11.791], [2.744, 5.804, 11.794], [-2.759, 5.805, 11.776], [-0.163, 9.676, 12.304], [-5.662, 9.679, 12.302], [-0.158, 1.94, 12.309], [-1.776, 11.796, 12.962], [-7.278, 11.795, 12.985], [-1.772, 4.057, 12.968], [-7.276, 7.57, 12.978], [3.727, 7.563, 12.963], [-1.776, 7.551, 12.976], [-4.555, 11.786, 13.694], [0.945, 4.055, 13.701], [-4.573, 4.036, 13.699], [-10.055, 7.575, 13.693], [0.942, 7.566, 13.697], [-4.576, 7.578, 13.71], [-3.06, 9.67, 14.584], [-8.58, 9.69, 14.604], [2.425, 9.68, 14.589], [-5.518, 5.802, 15.14], [-5.461, 13.565, 15.076], [0.041, 5.793, 15.117], [-2.688, 7.702, 14.556], [-8.186, 7.726, 14.558], [2.863, 7.722, 14.579], [-2.647, 11.633, 14.569], [-8.161, 11.651, 14.588], [-2.696, 3.9, 14.539], [-5.474, 9.691, 14.82], [0.024, 1.979, 14.854], [0.013, 9.635, 14.828], [-2.982, 13.553, 14.976], [2.515, 5.816, 14.989], [-3.04, 5.801, 14.966], [-1.247, 11.491, 15.72], [-6.744, 11.52, 15.744], [-1.341, 3.769, 15.782], [-1.31, 7.803, 15.776], [-6.82, 7.901, 15.783], [4.287, 7.869, 15.697], [3.459, 11.088, 18.216], [7.653, 15.473, 18.41], [6.845, 11.571, 18.361], [0.856, 13.897, 18.51], [-0.245, 10.521, 18.384], [4.204, 14.867, 18.247], [-1.674, 16.498, 18.172], [-2.885, 13.189, 18.38], [1.782, 17.459, 18.381], [-5.274, 15.98, 18.336], [-0.817, 19.969, 18.293], [4.867, 12.526, 20.961], [3.825, 9.016, 21.021], [8.249, 13.304, 20.917], [2.262, 15.438, 21.043], [1.354, 11.85, 21.049], [5.756, 16.108, 21.047], [-0.203, 18.111, 21.034], [-1.244, 14.635, 21.017], [3.296, 18.93, 21.01], [-3.692, 17.443, 21.012], [-4.796, 13.96, 21.008], [6.332, 14.104, 23.902], [5.332, 10.585, 23.902], [4.331, 7.065, 23.902], [3.83, 16.92, 23.902], [2.83, 13.4, 23.902], [1.829, 9.881, 23.902], [1.329, 19.735, 23.902], [0.328, 16.216, 23.902], [-0.673, 12.696, 23.902], [-2.174, 19.031, 23.902], [-3.174, 15.512, 23.902], [3.33, 11.289, 26.762], [7.833, 15.512, 26.762], [6.833, 11.992, 26.762], [0.828, 14.104, 26.762], [-0.172, 10.585, 26.762], [4.331, 14.808, 26.762], [-1.673, 16.92, 26.762], [-2.674, 13.4, 26.762], [1.829, 17.623, 26.762], [-5.176, 16.216, 26.762], [-0.673, 20.439, 26.762]]}, "structure_relaxed_by_DFT": {"cell_angstrom": [[5.504, 7.742, 0.0], [-11.008, 7.742, 0.0], [0.0, 0.0, 32.262]], "elements": ["O", "O", "O", "O", "O", "O", "O", "O", "O", "Na", "Na", "Na", "Ta", "Ta", "Ta", "Ta", "Ta", "Ta", "Na", "Na", "Na", "O", "O", "O", "O", "O", "O", "O", "O", "O", "O", "O", "O", "O", "O", "O", "O", "O", "O", "Na", "Na", "Na", "Ta", "Ta", "Ta", "Ta", "Ta", "Ta", "Na", "Na", "Na", "O", "O", "O", "O", "O", "O", "O", "O", "O", "O", "O", "O", "O", "O", "O", "O", "O", "O", "Na", "Na", "Na", "Ta", "Ta", "Ta", "Ta", "Ta", "Ta", "Na", "Na", "Na", "O", "O", "O", "O", "O", "O", "O", "O", "O", "O", "O", "O", "O", "O", "O", "O", "O", "O", "Na", "Na", "Na", "Ta", "Ta", "Ta", "Ta", "Ta", "Ta", "Na", "Na", "Na", "O", "O", "O", "O", "O", "O", "O", "O", "O", "Pb", "Pb", "Pb", "Pb", "Pb", "Pb", "Pb", "Pb", "Pb", "Pb", "Pb", "Pb", "Pb", "Pb", "Pb", "Pb", "Pb", "Pb", "Pb", "Pb", "Pb", "Pb", "Pb", "Pb", "Pb", "Pb", "Pb", "Pb", "Pb", "Pb", "Pb", "Pb", "Pb", "Pb", "Pb", "Pb", "Pb", "Pb", "Pb", "Pb", "Pb", "Pb", "Pb", "Pb"], "positions_angstrom": [[-3.833, 11.549, 5.5], [1.671, 3.806, 5.5], [-3.833, 3.806, 5.5], [-3.833, 7.81, 5.5], [-9.337, 7.81, 5.5], [1.671, 7.81, 5.5], [-5.712, 13.551, 6.092], [-0.208, 5.808, 6.092], [-5.712, 5.808, 6.092], [-2.622, 9.679, 6.284], [-8.126, 9.679, 6.284], [-2.622, 1.936, 6.284], [-5.284, 7.708, 6.546], [-10.788, 7.708, 6.546], [0.219, 7.708, 6.546], [-5.284, 11.651, 6.546], [0.219, 3.908, 6.546], [-5.284, 3.908, 6.546], [-8.124, 5.808, 6.002], [2.884, 5.808, 6.002], [-2.62, 5.808, 6.002], [-0.23, 9.679, 6.453], [-5.733, 9.679, 6.453], [-0.23, 1.937, 6.453], [-1.692, 11.791, 7.518], [-7.195, 11.791, 7.518], [-1.692, 4.049, 7.518], [-7.195, 7.566, 7.518], [3.812, 7.566, 7.518], [-1.692, 7.566, 7.518], [-4.457, 11.825, 8.182], [1.047, 4.083, 8.182], [-4.457, 4.083, 8.182], [-9.961, 7.533, 8.182], [1.047, 7.533, 8.182], [-4.457, 7.533, 8.182], [-2.891, 9.679, 8.829], [-8.395, 9.679, 8.829], [2.613, 9.679, 8.829], [-5.512, 5.808, 9.321], [-5.512, 13.55, 9.321], [-0.009, 5.808, 9.321], [-2.607, 7.759, 9.145], [-8.111, 7.759, 9.145], [2.897, 7.759, 9.145], [-2.607, 11.598, 9.145], [-8.111, 11.598, 9.145], [-2.607, 3.856, 9.145], [-5.249, 9.679, 9.333], [0.255, 1.936, 9.333], [0.255, 9.679, 9.333], [-8.199, 5.807, 9.508], [2.808, 5.807, 9.508], [-2.695, 5.807, 9.508], [-1.162, 11.324, 10.346], [-6.666, 11.324, 10.346], [-1.162, 3.581, 10.346], [-1.162, 8.032, 10.346], [-6.666, 8.032, 10.346], [4.342, 8.032, 10.346], [-3.898, 11.387, 10.829], [1.608, 3.642, 10.828], [-3.898, 3.641, 10.829], [-3.897, 7.972, 10.83], [-9.404, 7.972, 10.829], [1.61, 7.974, 10.83], [-5.513, 13.551, 11.646], [0.0, 5.808, 11.638], [-5.51, 5.807, 11.642], [-2.507, 9.679, 11.821], [-8.016, 9.683, 11.828], [-2.508, 1.933, 11.831], [-5.374, 7.752, 11.997], [-10.881, 7.755, 12.003], [0.142, 7.75, 12.006], [-5.373, 11.607, 12.004], [0.138, 3.866, 12.002], [-5.374, 3.86, 11.999], [-2.744, 13.548, 11.816], [2.775, 5.815, 11.822], [-2.733, 5.808, 11.8], [-0.125, 9.676, 12.287], [-5.627, 9.678, 12.285], [-0.118, 1.94, 12.29], [-1.72, 11.796, 12.967], [-7.227, 11.795, 12.97], [-1.72, 4.064, 12.956], [-7.226, 7.559, 12.969], [3.785, 7.567, 12.977], [-1.72, 7.552, 12.964], [-4.461, 11.798, 13.635], [1.045, 4.064, 13.637], [-4.472, 4.051, 13.636], [-9.964, 7.556, 13.635], [1.047, 7.559, 13.638], [-4.477, 7.562, 13.641], [-2.989, 9.67, 14.635], [-8.496, 9.682, 14.643], [2.523, 9.687, 14.643], [-5.4, 5.8, 15.114], [-5.357, 13.562, 15.097], [0.169, 5.802, 15.149], [-2.573, 7.704, 14.587], [-8.074, 7.72, 14.595], [2.965, 7.724, 14.63], [-2.552, 11.631, 14.604], [-8.06, 11.645, 14.612], [-2.568, 3.908, 14.584], [-5.359, 9.675, 14.837], [0.139, 1.975, 14.87], [0.144, 9.645, 14.846], [-2.92, 13.547, 15.012], [2.595, 5.81, 15.016], [-2.966, 5.808, 15.005], [-1.095, 11.504, 15.657], [-6.58, 11.524, 15.649], [-1.119, 3.809, 15.658], [-1.123, 7.799, 15.669], [-6.623, 7.861, 15.673], [4.442, 7.84, 15.651], [3.283, 11.194, 18.301], [7.582, 15.616, 18.251], [6.88, 11.598, 18.233], [0.958, 13.928, 18.392], [-0.174, 10.409, 18.332], [4.288, 14.648, 18.279], [-1.661, 16.604, 18.214], [-2.906, 13.338, 18.297], [1.848, 17.47, 18.3], [-5.079, 16.018, 18.244], [-0.663, 19.901, 18.274], [4.903, 12.47, 20.952], [3.847, 9.037, 20.908], [8.311, 13.349, 20.794], [2.367, 15.421, 20.986], [1.323, 11.89, 21.011], [5.819, 16.053, 20.984], [-0.14, 18.133, 21.024], [-1.183, 14.672, 20.971], [3.353, 18.943, 20.952], [-3.647, 17.513, 20.946], [-4.728, 13.986, 20.965], [6.316, 14.088, 23.731], [5.315, 10.569, 23.731], [4.315, 7.049, 23.731], [3.814, 16.903, 23.731], [2.814, 13.384, 23.731], [1.813, 9.865, 23.731], [1.313, 19.719, 23.731], [0.312, 16.2, 23.731], [-0.689, 12.68, 23.731], [-2.19, 19.015, 23.731], [-3.19, 15.496, 23.731], [3.314, 11.272, 26.592], [7.817, 15.496, 26.592], [6.816, 11.976, 26.592], [0.812, 14.088, 26.592], [-0.188, 10.569, 26.592], [4.315, 14.792, 26.592], [-1.69, 16.903, 26.592], [-2.69, 13.384, 26.592], [1.813, 17.607, 26.592], [-5.192, 16.2, 26.592], [-0.689, 20.423, 26.592]]}, "run_times": ["search of a film's placings with PET-MAD (164 atoms): 110 s on 16 vCPUs (AMD EPYC).", "r²SCAN+rVV10 relaxation of a slab, 5 runs (44 to 164 atoms): 36 to 585 s each on 16 vCPUs (AMD EPYC, Intel Xeon).", "r²SCAN+rVV10 levels of a slab (164 atoms): 176 s on 16 vCPUs (Intel Xeon)."]}